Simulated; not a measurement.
{"formula": "Cs3Cu2I5", "space_group": "Pnma", "property": "relaxed structure and ground state", "method": {"name": "AM05", "program": "VASP 6.6.1", "in_general": "The crystal is relaxed with density functional theory in VASP, a plane-wave PAW code, using AM05, a GGA functional, with spin. DFT starts from a learned potential's guess (PET-MAD or PET-OMat) where that lies near the starting structure, and from the starting structure too where the guess goes far. A few collinear magnetic orders are tried wherever a moment survives, and the relaxation keeps the starting symmetry unless such an order lowers it. All this is at 0 K, for perfectly ordered crystals, without zero-point energy, spin–orbit coupling, a Hubbard U or long-range dispersion forces. VASP gives the energies, forces and stresses, and our own optimiser moves the atoms and the cell, with the stress corrected for the finite cutoff.", "caveats": ["Spin–orbit coupling, which is left out, may narrow this gap. In our tests on 207 iodides, pooled over methods from PBE and r²SCAN to hybrids and G₀W₀, it took 0.2 eV off the gap in the median, and up to 0.5."]}, "values": {"volume_Å3_per_atom": 44.45, "density_g_per_cm3": 4.34, "formation_energy_eV_per_atom": -0.978, "band_gap_eV": 2.45, "least_direct_gap_eV": 2.45, "magnetic_order": "none"}, "structure": {"cell": {"a": 10.35, "b": 11.749, "c": 14.621}, "sites": [["Cs", "4c", 0.0878, 0.25, 0.0456], ["Cs", "8d", 0.0522, 0.5135, 0.328], ["Cu", "4c", 0.2098, 0.25, 0.4576], ["Cu", "4c", 0.2367, 0.25, 0.6247], ["I", "4c", 0.1626, 0.25, 0.7868], ["I", "4c", 0.289, 0.25, 0.2928], ["I", "4c", 0.4647, 0.25, 0.0132], ["I", "8d", 0.1963, 0.5645, 0.0484]], "relaxed_in": "AM05", "starting_structure": "a measured one from the Crystallography Open Database", "before_relaxation": {"space_group": "Pnma", "cell": {"a": 10.174, "b": 11.653, "c": 14.362}, "sites": [["Cs", "4c", 0.0948, 0.25, 0.0506], ["Cs", "8d", 0.0524, 0.5103, 0.3217], ["Cu", "4c", 0.2125, 0.25, 0.4527], ["Cu", "4c", 0.2409, 0.25, 0.6299], ["I", "4c", 0.1574, 0.25, 0.7931], ["I", "4c", 0.3012, 0.25, 0.2837], ["I", "4c", 0.4682, 0.25, 0.0108], ["I", "8d", 0.1918, 0.5609, 0.0516]]}}, "measured": ["Measured at an unlisted temperature: a = 10.174 Å, b = 11.653 Å and c = 14.362 Å (Jiang et al., RSC Advances, 2023; COD 7246300). The relaxed volume is 4.4% larger. In the measured cell, the relaxed fractional coordinates put every atom within 0.18 Å of its measured place. One Cu atom's nearest Cu in the measured crystal lies at 2.56 Å, and in the relaxed one those two lie 2.46 Å apart. Either the calculation or the measurement may be at fault, since published coordinates are often much less sure than the cell."], "notes_on_the_results": {"notes": ["Relaxed Cs₃Cu₂I₅: space group Pnma, 40 atoms in the primitive cell, 44.45 Å³ per atom, 4.34 g/cm³", "Neighbours: Cs1 has 8 I at 3.86 to 4.17 Å and 1 Cu at 3.91 Å [CsI₈ triangular dodecahedron]. Cs2 has 9 I at 3.88 to 4.49 Å and 2 Cu at 3.98 and 4.14 Å. Cu1 has 1 Cu at 2.46 Å and 4 I (1 at 2.55, 1 at 2.57 and 2 at 2.73 Å) [CuI₄ tetrahedron, angles 106 to 118°]. Cu2 has 1 Cu at 2.46 Å and 4 I (1 at 2.49, 2 at 2.54 and 1 at 3.46 Å) [CuI₄, with angles of 88, 108, 118 and 120°]. I1 has 1 Cu at 2.49 Å and 5 Cs (1 at 3.86, 2 at 3.93 and 2 at 4.10 Å). I2 has 1 Cu at 2.55 Å and 6 Cs at 3.89 to 4.49 Å. I3 has 2 Cu at 2.57 and 3.46 Å (45° apart) and 5 Cs (2 at 3.88, 1 at 3.93 and 2 at 3.97 Å). I4 has 2 Cu at 2.54 and 2.73 Å (55° apart) and 5 Cs at 3.86 to 4.39 Å.", "Formation energy: −0.978 eV per atom, from bcc Cs (space group Im-3m), fcc Cu (space group Fm-3m) and solid I₂ (space group Cmce).", "Magnetism: no moments survive from a start with parallel spins.", "Band gap (AM05): 2.45 eV, direct, at Γ. Spin–orbit coupling, which is left out, may narrow this gap. In our tests on 207 iodides, pooled over methods from PBE and r²SCAN to hybrids and G₀W₀, it took 0.2 eV off the gap in the median, and up to 0.5."]}, "run_times": {"this_calculation": ["The learned potential PET-MAD, first guess at the structure, which DFT may not use (40 atoms): 18 s on 4 vCPUs (AMD EPYC).", "VASP, AM05 single point (40 atoms, 4 k-points, spin-polarised, light settings): 6.2 min on 32 vCPUs (AMD EPYC).", "The learned potential PET-OMat, finite-difference Hessian to precondition DFT's relaxation, 2 runs (40 atoms): 14 to 16 s each on 4 vCPUs (AMD EPYC).", "VASP, AM05 relaxation, 2 runs (40 atoms): 24 min (4 k-points, 7 steps) and 31 min (18 k-points, 3 steps) on 32 vCPUs (AMD EPYC).", "VASP, AM05 single point with band energies (40 atoms, 8 k-points, bands at 47 k-points): 36 min on 32 vCPUs (AMD EPYC).", "Together these used 52 vCPU-hours."]}}